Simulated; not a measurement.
{"formula": "Ti2TaZn3", "space_group": "P4/mmm", "property": "relaxed structure and formation energy", "method": {"name": "r²SCAN", "program": "dft", "known_error": "On alloys and other crystals with few anions or none in our tests, it missed measured formation enthalpies by 0.05 eV per atom and volumes by 1.5% on average. Its competing phases and elements may have used any of our builds. Put on one zero, their energies agreed within 0.13 meV per atom in nine of ten, but about one magnetic run in fifty ended in another state."}, "notes": ["A learned potential took the relaxation's first steps, and DFT finished it. No distortion of lower symmetry was looked for, except any that an order of spins or orbitals brings, so the crystal may be unstable against one.", "The values with spin–orbit coupling rest on a further run, with no atom moved and the spins started along c. All the others leave it out.", "The hull is built from a list of measured and predicted phases of these elements, in the same method. Most of those were relaxed by a learned potential and then loosely by DFT, which in a few left the potential's cell as it was.", "In our tests the cohesive energies of 22 transition metals missed by 0.4 eV per atom on average, and a compound carries its elements' errors in proportion.", "The states at the Fermi level are averaged over about 0.1 eV.", "A label such as Zn1 counts that element's sites, in the structure's order.", "The formation energy is relative to ω-Ti (lower in r²SCAN than its usual form), bcc Ta and hcp Zn.", "Our list of phases has no other structure of this formula, so none was compared.", "r²SCAN can give a metal moments that are too large, or that the real one lacks, and can choose the wrong order."], "caution": "Some of these results are doubtful; see the notes after them.", "structure": {"cell": {"a": 2.824, "c": 11.648}, "sites": [["Ti", "2g", 0, 0, 0.3341], ["Ta", "1a", 0, 0, 0], ["Zn", "1d", 0.5, 0.5, 0.5], ["Zn", "2h", 0.5, 0.5, 0.1694]], "relaxed_in": "r²SCAN", "before_relaxation": {"source": "a calculated one from the Alexandria database", "space_group": "P4/mmm", "cell": {"a": 2.837, "c": 11.734}, "sites": [["Ti", "2g", 0, 0, 0.3356], ["Ta", "1a", 0, 0, 0], ["Zn", "1d", 0.5, 0.5, 0.5], ["Zn", "2h", 0.5, 0.5, 0.1707]]}}, "values": {"formation_energy_eV_per_atom": -0.189, "energy_above_hull_meV_per_atom": 46, "cohesive_energy_eV_per_atom": 3.81, "band_gap_eV": 0.0, "states_at_fermi_level_per_eV_per_atom": 0.46, "unenhanced_sommerfeld_coefficient_mJ_per_K2_per_mol_of_atoms": 1.08, "density_g_per_cm3": 8.45, "volume_Å3_per_atom": 15.48, "magnetic_order": "antiferromagnetic", "kind_of_order_is_decided_in_this_method": false, "net_moment_μB_per_formula_unit": 0.0, "formation_energy_with_spin_orbit_eV_per_atom": -0.188, "band_gap_with_spin_orbit_eV": 0.0, "states_at_fermi_level_with_spin_orbit_per_eV_per_atom": 0.46, "dimensions_of_bonding": 3, "is_polar": false, "nearest_neighbours_Å": {"Ti–Zn": 2.77, "Ta–Zn": 2.81}, "neighbours": {"Ti": "8 Zn (4 at 2.77 and 4 at 2.78 Å) and 4 Ti at 2.82 Å [cuboctahedron]", "Ta": "8 Zn at 2.81 Å and 4 Ta at 2.82 Å [cuboctahedron]", "Zn1": "8 Ti at 2.78 Å and 4 Zn at 2.82 Å [cuboctahedron]", "Zn2": "4 Ti at 2.77 Å, 4 Ta at 2.81 Å and 4 Zn at 2.82 Å [cuboctahedron]"}, "shortest_distances_of_other_pairs_Å": {"Ti–Ta": 3.89}, "lowest_mixture_of_other_formulas": [{"formula": "TiZn2", "space_group": "P6_3/mmc", "share_of_atoms": 0.5, "formation_energy_eV_per_atom": -0.29, "structure_is_from": "the Materials Project"}, {"formula": "TiZn", "space_group": "P4/mmm", "share_of_atoms": 0.333, "formation_energy_eV_per_atom": -0.263, "structure_is_by_analogy": true}, {"formula": "Ta", "space_group": "P-42_1m", "share_of_atoms": 0.167, "formation_energy_eV_per_atom": -0.01, "lies_below_the_elements_reference": true, "structure_is_from": "the Materials Project"}], "energy_above_that_mixture_meV_per_atom": 46}, "notes_on_the_results": {"notes": ["The magnetic order is undecided, since the lowest states are too close to rank with confidence."]}, "run_times": {"relaxation_and_ground_state": ["The learned potential PET-MAD, first guess at the structure, which DFT may not use (6 atoms): 15 s on 4 vCPUs (AMD EPYC).", "r²SCAN single point, 11 runs: from 6 s (6 atoms, 98 k-points, spin-polarised) to 38 s (12 atoms, 256 k-points, spin-polarised, light settings) on 4 vCPUs (AMD EPYC), summing to 4.1 min.", "r²SCAN single point, 7 runs (spin-polarised): from 11 s (12 atoms, 256 k-points, light settings) to 23 s (24 atoms, 128 k-points, light settings) on 16 vCPUs (AMD EPYC), summing to 1.7 min.", "r²SCAN relaxation, 2 runs (spin-polarised): 11 s (6 atoms, 392 k-points, 6 steps) and 23 s (12 atoms, 648 k-points, 5 steps) on 16 vCPUs (AMD EPYC).", "r²SCAN single point, 2 runs (12 atoms, 256 k-points, spin-polarised, light settings): 1.7 to 5.0 min each on 4 vCPUs (AMD EPYC).", "r²SCAN single point with band energies (12 atoms, 648 k-points, bands at 147 k-points, spin-polarised): 23 s on 16 vCPUs (AMD EPYC).", "r²SCAN single point with density of states (12 atoms, 100 k-points, 800-point k-mesh for the density of states, spin-polarised): 15 s on 16 vCPUs (AMD EPYC).", "r²SCAN+SOC single point with density of states (12 atoms, 100 k-points, 800-point k-mesh for the density of states): 36 s on 16 vCPUs (AMD EPYC).", "Together these used 1.7 vCPU-hours."]}}